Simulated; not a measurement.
{"formula": "Ca3Ga2", "space_group": "Immm", "property": "plasma frequency and Fermi velocity", "method": {"name": "r²SCAN", "program": "The DFT code and BoltzTraP2 26.3.1", "known_error": "In our tests on 28 metals, its plasma frequencies missed the measured ones by 13% in the median and were mostly too high, most of all in the magnets Fe and FeSn, at 1.7 and 2.6 times the measured."}, "notes": ["BoltzTraP2 interpolated the bands from 268 irreducible k-points. The sums over the Fermi surface are at 300 K, without spin–orbit coupling. The plasma frequency is Drude's, unscreened. All electrons are taken to have one mean free path λ, which isn't calculated. Correlations that make electrons heavier are left out."], "caution": "The crystal's structure or ground state is in some doubt; see the notes after the results.", "structure": {"cell": {"a": 4.951, "b": 6.795, "c": 8.055}, "sites": [["Ca", "2a", 0, 0, 0], ["Ca", "4j", 0.5, 0, 0.2919], ["Ga", "4h", 0, 0.1847, 0.5]], "relaxed_in": "r²SCAN", "starting_structure": "a calculated one from the Alexandria database"}, "values": {"plasma_frequency_eV": 3.4, "rms_fermi_velocity_1e5_m_per_s": 5.29, "resistivity_times_mean_free_path_1e-16_ohm_m2": 23.2, "lowest_plasma_frequency_eV": 2.63, "highest_plasma_frequency_eV": 4.0, "resistivity_times_mean_free_path_along_best_axis_1e-16_ohm_m2": 18.1, "resistivity_times_mean_free_path_along_worst_axis_1e-16_ohm_m2": 35.4}, "ground_state": {"method": "r²SCAN", "program": "dft", "energy_above_hull_meV_per_atom": 21, "magnetic_order": "none"}, "notes_on_the_results": {"notes": ["The plasma frequency is 4.00 eV along a, 3.42 along c and 2.63 along b, with a root mean square of 3.40. On their own k-mesh, these sums have 0.43 states per eV and atom at the Fermi level.", "The resistivity times λ is 18.1 × 10⁻¹⁶ Ω m² along a, 21.8 along c and 35.4 along b, with a harmonic mean of 23.2.", "The remaining notes are on the crystal's structure and ground state.", "Another structure of this formula, one built by analogy with a form of Eu₃Ga₂, in space group C2/c, lies 12 meV per atom below the crystal."]}, "run_times": {"this_property": ["r²SCAN single point with band energies, 2 runs (5 atoms, 360 k-points): 15 s (bands at 106 k-points) and 23 s (bands at 268 k-points) on 4 vCPUs (AMD EPYC).", "r²SCAN single point with band energies (5 atoms, 360 k-points, bands at 320 k-points): 13 s on 16 vCPUs (AMD EPYC).", "BoltzTraP2, band interpolation and Boltzmann transport, 2 runs (5 atoms, 3 bands): 2 s (106 irreducible k-points) and 3 s (268 irreducible k-points) on 4 vCPUs (AMD EPYC).", "Together these used 6.3 vCPU-minutes."]}}